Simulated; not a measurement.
{"formula": "AsOF", "space_group": "Cc", "property": "refractive index and optical absorption", "method": {"name": "r²SCAN+rVV10 by independent particles, moved to HSE06's gap, without excitons, local fields, phonons or spin–orbit coupling", "program": "dft", "known_error": "In our tests on 54 crystals with direct gaps over 1.2 eV, it missed the refractive index measured below the gap by 3% on average, while Abbe numbers were about a quarter too high, and absorption near the edge was often only half the measured."}, "notes": ["Local fields would lower the index and the absorption most for light polarised perpendicular to its chains.", "Coordinates of k are in the reciprocal axes of the conventional cell.", "The remaining notes are on the crystal's structure and ground state.", "The gap in r²SCAN+rVV10 is typically 20 to 30% too narrow, by our tests."], "caution": "The crystal's structure or ground state is in some doubt; see the notes after the results.", "values": {"refractive_index_at_long_wavelengths": 1.75, "electronic_permittivity": 3.05, "refractive_index_at_589_nm": 1.78, "refractive_index_at_589_nm_by_polarisation": {"at 7° from a": 1.74, "along b": 1.74, "nearly perpendicular to the ab plane": 1.85}, "birefringence_at_long_wavelengths": 0.108, "birefringence_at_589_nm": 0.116, "abbe_number": 36, "onset_of_direct_absorption_at_1_per_μm_eV": 5.57, "onset_above_band_gap_eV": 0.05, "onset_of_direct_absorption_at_10_per_μm_eV": 5.82, "direct_absorption_at_589_nm_per_μm": 0, "efficiency_of_an_ideal_solar_cell_0.5_μm_thick_by_direct_absorption_percent": 0.0}, "structure": {"cell": {"a": 4.548, "b": 9.196, "c": 4.556, "beta": 94}, "sites": [["As", "4a", 0, 0.1186, 0], ["O", "4a", 0.0351, 0.0651, 0.374], ["F", "4a", 0.1078, 0.3839, 0.4615]], "relaxed_in": "r²SCAN+rVV10", "starting_structure": "a calculated one from the Alexandria database"}, "ground_state": {"method": "r²SCAN+rVV10", "program": "dft", "energy_above_hull_meV_per_atom": 0, "magnetic_order": "none"}, "notes_on_the_results": {"notes": ["Every transition is moved up by 0.90 eV, which makes the least direct gap 5.57 eV, as in HSE06. The band gap in HSE06 is 5.52 eV, and without phonons nothing is absorbed between the two.", "The transition across r²SCAN+rVV10's least direct gap, at a point near k = (0.43, 0, 0.04), is allowed: its Kane energy 2|p|²/m is 1.83 eV, as a mean over polarisations.", "Some polarisation reaches 1 per μm at 5.57 eV, and at 5.77 eV all of them do, a spread of 0.20 eV. The first polarisation lies at 28° from a and the last along b, 90° apart.", "Up to 13 eV, the mean ε₂, smoothed, has peaks of 4.0 at 7.2 eV, 3.5 at 9.2 eV and 3.6 at 9.9 eV.", "The onsets share the error of HSE06's gap. In our tests on crystals other than halides to which it gave 4 to 6 eV, HSE06 missed 14 measured band gaps by 0.4 eV on average, nearly always too narrow, and 28 edges of absorption by as much, either way.", "The remaining notes are on the crystal's structure and ground state.", "Learned potentials relaxed some other structures of this formula and put them higher, and DFT didn't calculate them, so one may still be lower."]}, "run_times": {"this_property": ["HSE06 single point with band energies (6 atoms, 48 k-points, bands at 4 k-points): 10 s on 16 vCPUs (AMD EPYC).", "r²SCAN+rVV10 single point with independent-particle optics, 2 runs (6 atoms, 162 k-points): 23 s (1 k-point for the optics, 13 empty bands) and 2.4 min (21 empty bands) on 4 vCPUs (AMD EPYC).", "Together these used 14 vCPU-minutes."]}}